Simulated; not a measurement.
{"formula": "Ba2B5O9Cl", "space_group": "Pnn2", "property": "orbital make-up of the electronic states", "method": {"name": "r²SCAN, with Löwdin's projections of the states", "program": "our DFT code", "known_error": "In our tests on 61 crystals, our DFT code and VASP agreed within 0.05 eV on a centre and 1 point on a share nine times in ten, but another choice of orbitals often changes a share by 10 to 60% of itself, and typically moves a centre by 0.1 eV, or by 0.3 for an early metal's d and 0.7 for a metal's p."}, "notes": ["Our DFT code projects the states on free atoms' orbitals, made orthogonal by Löwdin's method, and our own script averages over energy, so counts and shares are approximate.", "A shell's centre is the mean energy of the middle 80% of its filled states, over all its element's atoms, and its marks are the means around their 10% and 90% points. Its count includes its share of the bonds, so a formally empty shell has one too.", "What a shell has below the lowest energy that is counted, as in the 2s bands of N, O and F, is left out, so its count can be short.", "Energies are from the valence-band top, and states are counted down to −12 eV, or −17 for Ba 5p. A shell may have gaps between its marks, so its centre is a mean and needn't be a level. Weight in a distant band can pull a mark far out, and the centre too.", "The shares of the highest filled and the lowest empty state are means over any states that are degenerate with them. Those within 0.3 eV can differ, since a flatter band nearby can outweigh that state.", "The empty d shell of Ba is projected on for the shares, and not for the counts.", "The d shell of Ba is wide enough to take in part of the neighbours' states, so its weight in the filled states can be too high.", "These states are calculated without spin–orbit coupling, which would split Ba 5p.", "The remaining notes are on the crystal's structure and ground state.", "The gap in r²SCAN is typically 20 to 30% too narrow, by our tests."], "caution": "Some of these results are doubtful; see the notes after them.", "values": {"filled_shells": {"Ba 5p": {"electrons_per_atom": 5.9, "centre_eV": -10.08, "lower_mark_eV": -10.3, "upper_mark_eV": -8.7}, "B 2p": {"electrons_per_atom": 1.1, "centre_eV": -5.09, "lower_mark_eV": -7.5, "upper_mark_eV": -2.3}, "O 2p": {"electrons_per_atom": 5.0, "centre_eV": -2.85, "lower_mark_eV": -7.3, "upper_mark_eV": -0.5}, "Cl 3p": {"electrons_per_atom": 5.8, "centre_eV": -1.41, "lower_mark_eV": -2.0, "upper_mark_eV": -0.9}}, "shares_within_0.3_eV_of_the_valence_band_top_percent": {"O 2p": 95, "Ba 5d": 1, "B 2p": 1, "the rest": 2}, "shares_within_0.3_eV_of_the_conduction_band_bottom_percent": {"Ba 5d": 39, "O 2p": 3, "B 2p": 2, "Cl 3p": 1, "the rest": 55}, "shares_of_the_highest_filled_state_percent": {"O 2p": 95, "Ba 5d": 2, "B 2p": 1, "the rest": 2}, "shares_of_the_lowest_empty_state_percent": {"Ba 5d": 29, "O 2p": 2, "B 2p": 1, "the rest": 68}}, "structure": {"cell": {"a": 11.67, "b": 11.603, "c": 6.686}, "sites": [["Ba", "4c", 0.0198, 0.2307, 0], ["Ba", "4c", 0.2445, 0.5436, 0.1541], ["B", "4c", 0.0436, 0.7264, 0.4682], ["B", "4c", 0.1807, 0.2986, 0.5033], ["B", "4c", 0.2134, 0.7149, 0.6836], ["B", "4c", 0.2289, 0.8136, 0.349], ["B", "4c", 0.249, 0.9894, 0.1342], ["O", "4c", 0.0685, 0.2732, 0.4126], ["O", "4c", 0.0859, 0.7074, 0.6547], ["O", "4c", 0.1205, 0.7488, 0.314], ["O", "4c", 0.1826, 0.2667, 0.7165], ["O", "4c", 0.2029, 0.4245, 0.4849], ["O", "4c", 0.2092, 0.9378, 0.3045], ["O", "4c", 0.2308, 0.7314, 0.8964], ["O", "4c", 0.2327, 0.1052, 0.1015], ["O", "4c", 0.2389, 0.3074, 0.06], ["Cl", "2a", 0, 0, 0.77], ["Cl", "2b", 0, 0.5, 0.0053]], "relaxed_in": "r²SCAN", "starting_structure": "a measured one from the Crystallography Open Database"}, "ground_state": {"method": "r²SCAN", "program": "our DFT code", "energy_above_hull_meV_per_atom": 0, "magnetic_order": "none"}, "notes_on_the_results": {"notes": ["The highest energy at which Ba 5p holds most of the states is −9.84 eV, and the next band begins 1.00 eV above that.", "The rest of the states lies in shells that aren't named, such as most elements' outer s, or in no orbital, as between the atoms. At the conduction-band bottom it is so large that the named shells are a poor description. Most metals' empty p shells aren't projected on, so their neighbours' counts and shares take in part of that weight."]}, "run_times": {"this_property": ["Our DFT code, r²SCAN single point with density of states, 2 runs (68 atoms, 36 k-points, 225-point k-mesh for the density of states): 5.6 to 6.2 min each on 16 vCPUs (AMD EPYC).", "Of these, the runs added for the analysis of the shells (methods run: r²SCAN) used 89 vCPU-minutes.", "Of these, the runs added for the analysis of the band edges (methods run: r²SCAN) used 99 vCPU-minutes.", "A calculation may also rest on runs that weren't added for it."]}}